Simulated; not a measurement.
{"reaction": "SeMe(SH) → SeMe + SH", "what": "Loss of SH from methyl(sulfanyl)selenium as a radical, in the gas", "ligands": {"Me": "methyl", "SH": "sulfanyl"}, "about": "Each species is calculated as one uncharged molecule in vacuum, in its lowest form found, whatever its form in a real solid, liquid or vapour. Molecules are chosen to fill series, and some have never been made.", "series": ["Loss of SH from MMe(SH) as a radical, in the gas", "Loss of X from SeMeX as a radical, in the gas", "Loss of SH from Se(SH)Z as a radical, in the gas"], "method": {"program": "The DFT code, in Gaussian basis sets, with all electrons and scalar relativity (X2C).", "structures": "Shapes, conformers and spins were searched with the learned potential OrbMol-v2. The lowest few of each spin were then relaxed in PBE0-D3(BJ), which also gave the harmonic vibrations. That used x2c-TZVPPall on C and H, and the energies' basis on other atoms.", "energies": "Single points on those structures, each with a search for lower electronic states, in x2c-TZVPPall (quadruple zeta from K on) with added diffuse functions, and with no counterpoise correction. Open shells are unrestricted, and so is a singlet where that lowers it. Each species has the spin that is lowest in ωB97M-V, which is the main method. ωB97M(2) is a double hybrid.", "CCSD(T)": "On restricted Hartree–Fock orbitals, in x2c-TZVPPall, plus MP2's change on going to x2c-QZVPPall with added diffuse functions. Hf to Hg instead have cc-pwCVTZ-PP and cc-pwCVQZ-PP, with core potentials. The valence is correlated, with any shells just under it, and the rest is frozen. It isn't extrapolated to a complete basis.", "thermal_terms": "An ideal gas at 1 bar, of rigid rotors with PBE0-D3(BJ)'s unscaled harmonic vibrations. The entropy of modes under about 100 cm⁻¹ is damped by Grimme's formula. Only one conformer counts, so entropies and free energies of floppy molecules are rough. All the methods share these terms, and the spin–orbit shift.", "charges_and_bond_orders": "Intrinsic charges and spin populations come from the DFT code's own form of intrinsic atomic orbitals, and bond orders are Wiberg–Mayer indices in similar orbitals.", "spin_orbit_coupling": "Only degenerate radicals' first-order lowering is counted, from their PBE0 orbitals, or for a free atom from the DFT code's built-in PBE atom."}, "check_against_measurements": "This reaction counts as unchecked, as the check had too few cases like it. On 36 measured main-group bond enthalpies (nearly all to H, halogens or alkyls, and none of them to Ga or In), ωB97M-V is off by a mean of 10 kJ/mol (3.1%), and passes the marks that were set beforehand.", "check_of_the_search": "Of 139 random reactions that were searched again, with 2.5 times the effort and other random starts, 0 of 263 species and 2 of 32 saddles came out over 4 kJ/mol lower. The largest fall in a barrier was 41 kJ/mol (13%). The reaction enthalpies moved by a mean of 0.1 kJ/mol (0.04%). That leaves out 1 whose repeat hadn't ended.", "products_less_reactants": {"enthalpy_at_298_K_kJ_per_mol": {"ωB97M-V": 234.5, "PBE0-D3(BJ)": 241.4, "r²SCAN-D4": 235.8, "ωB97M(2)": 240.0, "CCSD(T)": 232.6}, "agreement": "The 5 values agree on its sign. They span 9 kJ/mol, or 4% of ωB97M-V's.", "its_parts_kJ_per_mol": {"ωB97M-V electronic energy": 257.5, "spin–orbit shift": -12.7, "PBE0-D3(BJ) zero-point energy": -14.8, "heating to 298 K": 4.5}, "PBE0-D3(BJ)_entropy_at_298_K_J_per_mol_K": 133, "ωB97M-V_Gibbs_energy_at_1_bar_kJ_per_mol": {"298 K": 195, "500 K": 167, "700 K": 140}, "D3(BJ)_dispersion's_part_of_PBE0's_value_kJ_per_mol": 6.7}, "the_broken_bond_in_PBE0-D3(BJ)": {"ligand": "SH", "distances_Å": {"Se–S": 2.184}, "bond_order": 1.02, "relaxed_force_constant_N_per_m": 235, "ligand's_intrinsic_charge_e": -0.07, "ligand's_Bader_charge_e": -0.15, "electronic_energy_to_part_the_unrelaxed_fragments_kJ_per_mol": 264, "their_relaxation_afterwards_kJ_per_mol": {"the rest": 0, "the ligand": 0}}, "ceilings_on_the_rate": {"method": "A rough ceiling, as no path was searched: the equilibrium constant, times the rate at which the two products would rejoin if every collision of hard spheres 5 Å across did so, and at most kT/h. A barrier to rejoining, a change of spin or the need to line up makes the real rate lower, perhaps by powers of ten. It's the forward rate alone, in the high-pressure limit, so a small molecule at a reactor's pressure can be far slower, and a surface far faster. The rates aren't checked against measurements, and an error of 10 kJ/mol changes one 8-fold at 300 °C. The methods share their entropies, whose error can be tenfold too, and isn't in the spread.", "200 °C": {"log10_of_the_rate_per_s": {"ωB97M-V": -9.0, "PBE0-D3(BJ)": -9.8, "r²SCAN-D4": -9.1, "ωB97M(2)": -9.6, "CCSD(T)": -8.8}, "spread_across_methods_in_powers_of_ten": 1.0, "in_ωB97M-V": {"set_by": "the products' parting", "ΔH_kJ_per_mol": 235, "log10_of_the_prefactor_of_exp(−ΔH/RT)_per_s": 16.9}}, "300 °C": {"log10_of_the_rate_per_s": {"ωB97M-V": -4.5, "PBE0-D3(BJ)": -5.1, "r²SCAN-D4": -4.6, "ωB97M(2)": -5.0, "CCSD(T)": -4.3}, "spread_across_methods_in_powers_of_ten": 0.8, "in_ωB97M-V": {"set_by": "the products' parting", "ΔH_kJ_per_mol": 235, "log10_of_the_prefactor_of_exp(−ΔH/RT)_per_s": 16.9}}, "400 °C": {"log10_of_the_rate_per_s": {"ωB97M-V": -1.4, "PBE0-D3(BJ)": -1.9, "r²SCAN-D4": -1.5, "ωB97M(2)": -1.8, "CCSD(T)": -1.2}, "spread_across_methods_in_powers_of_ten": 0.7, "in_ωB97M-V": {"set_by": "the products' parting", "ΔH_kJ_per_mol": 234, "log10_of_the_prefactor_of_exp(−ΔH/RT)_per_s": 16.8}}}, "species": [{"species": "SeMe(SH)", "name": "methyl(sulfanyl)selenium", "formula": "CH4SSe", "spin": "singlet", "starts_relaxed": {"by the learned potential": 32, "by DFT, until clearly higher": 3}, "in_PBE0-D3(BJ)": {"bonds_to_the_centre": [{"ligand": "Me", "count": 1, "distances_Å": {"Se–C": 1.945}, "bond_order": 1.0, "relaxed_force_constant_N_per_m": 252, "ligand's_intrinsic_charge_e": -0.06}, {"ligand": "SH", "count": 1, "distances_Å": {"Se–S": 2.184}, "bond_order": 1.02, "relaxed_force_constant_N_per_m": 235, "ligand's_intrinsic_charge_e": -0.07}], "angles_degrees": {"C–Se–S": [100]}, "centre's_charge_e": {"intrinsic": 0.13, "Bader": 0.22}, "dipole_moment_D": 1.7, "highest_filled_level_eV": -6.67, "orbital_gap_eV": 5.54, "zero_point_energy_kJ_per_mol": 123.3, "entropy_at_298_K_J_per_mol_K": 316, "strongest_harmonic_infrared_bands_[cm⁻¹,km/mol]": [[312, 12], [909, 11], [1445, 8], [1465, 8], [3066, 10]], "atoms_Å": "Se 0.000 0.000 0.000; C -0.634 -0.657 -1.718; H -1.484 -0.065 -2.046; H 0.198 -0.529 -2.412; H -0.897 -1.709 -1.644; S -1.831 -0.171 1.179; H -1.673 -1.438 1.603"}}, {"species": "SeMe", "name": "methylselenium", "formula": "CH3Se", "spin": "doublet", "⟨S²⟩_in_ωB97M-V": 0.753, "starts_relaxed": {"by the learned potential": 16, "by DFT, until clearly higher": 3}, "in_PBE0-D3(BJ)": {"bonds_to_the_centre": [{"ligand": "Me", "count": 1, "distances_Å": {"Se–C": 1.932}, "bond_order": 1.06, "relaxed_force_constant_N_per_m": 264, "ligand's_intrinsic_charge_e": -0.04}], "centre's_charge_e": {"intrinsic": 0.04, "Bader": 0.06}, "centre's_intrinsic_spin_population": 0.99, "dipole_moment_D": 1.49, "highest_filled_level_eV": -6.3, "orbital_gap_eV": 2.54, "zero_point_energy_kJ_per_mol": 92.3, "entropy_at_298_K_J_per_mol_K": 254, "strongest_harmonic_infrared_bands_[cm⁻¹,km/mol]": [[520, 29], [1366, 6], [1459, 12], [3056, 5], [3144, 7]], "atoms_Å": "Se 0.000 0.000 0.000; C -0.362 -0.458 -1.841; H -1.317 -0.046 -2.160; H 0.434 0.002 -2.432; H -0.327 -1.535 -1.984"}}, {"species": "SH", "name": "sulfanyl radical", "formula": "HS", "smiles": "[SH]", "spin": "doublet", "⟨S²⟩_in_ωB97M-V": 0.753}], "run_times": ["search over shapes, conformers and spins, with the learned potential OrbMol-v2, 3 runs (2 to 7 atoms): 11 to 32 s each on 4 vCPUs (AMD EPYC).", "PBE0-D3(BJ) relaxations and vibrations, in the DFT code, 3 runs (2 to 7 atoms): 5 to 165 s each on 4 vCPUs (AMD EPYC).", "single points in four functionals, with PBE0's charges and bond orders, in the DFT code, 3 runs (2 to 7 atoms): 8 to 35 s each on 4 vCPUs (AMD EPYC).", "CCSD(T) in a triple-zeta basis, and MP2 in a quadruple-zeta one, in the DFT code (7 atoms): 20 s on 8 vCPUs (AMD EPYC).", "CCSD(T) in a triple-zeta basis, and MP2 in a quadruple-zeta one, in the DFT code, 2 runs (2 to 5 atoms): 4 to 53 s each on 4 vCPUs (AMD EPYC).", "PBE0-D3(BJ) single points of the two unrelaxed fragments, in the DFT code (5 atoms): 6 s on 4 vCPUs (AMD EPYC)."]}